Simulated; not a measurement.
{"material": "amorphous SiO₂/largely crystalline HfO₂ with an oxide layer of 75% B and 25% Ga", "family": "dipole layers between amorphous silica and largely crystalline hafnia", "design": {"dopant": "B", "codopant": "Ga", "share": 25}, "added_cations_1e14_per_cm2": {"B": 5.44, "Ga": 1.81}, "method": "Learned potentials made this structure. NEP89 quenched the two films, and PET-MAD relaxed them, and then, with every mass set to 25 u, melted the middle of the stack at 5000 K, held it at 3200 K for 4.5 ps, cooled it to 1400 K in 9 ps and then to 100 K, and relaxed it. r²SCAN at 500 eV (PAW, Γ point, dipole correction) then relaxed it for up to 12 steps, towards 0.12 eV/Å. Atoms tagged 0 stayed where the potentials put them, and those tagged 2 moved as one body. The undoped stacks' and crystalline oxides' values were calculated beforehand in the DFT code, with the same PAW files. A threshold shift is the vacuum step of a blank, which is the same stack with a layer of HfO₂, less this stack's.", "check_against_measurements": "This method missed its check: for six elements, differences between mean shifts were 0.32 V off, where 0.25 was allowed and predicting no change gives 0.44. That supports a large change's direction, and not its size. The other quantities are unchecked. No measured shift was compared for B. No measured shift was compared for Ga.", "limits": "There is no silicon channel, gate metal or fixed charge, and the layer was put at the interface by hand. The potentials have no explicit long-range electrostatics. PET-MAD's energies favour large dipoles more than r²SCAN's do, so it probably exaggerates differences between layers. The slab's free faces can set its gap. The melt's height is fixed by an assumed volume for each oxide, which the added thickness mostly repeats.", "note": "This is one small glass. Its step scatters from glass to glass by 0.6 to 1.2 V, depending on the layer, so only the mean of many is a prediction. A state's shares are as the DFT code divides it among the atoms, and another division would give other shares.", "zero_of_the_shifts": "The blank only adds HfO₂ to HfO₂, which should shift nothing, yet its vacuum step lies 0.26 ± 0.05 V from that of the stack with no layer, for an unknown cause. So the zero of these shifts is unsure by about that much, and those from the blank were mostly more negative than the measured ones.", "threshold_shift_of_all_cells_V": {"mean": 0.026, "standard_error": 0.08, "cells": 128, "mean_from_the_stack_with_no_layer": 0.29}, "r2SCAN": {"vacuum_step_hafnia_less_silica_eV": 0.606, "slab_gap_eV": 3.634, "highest_filled_state_shares": {"O": 0.95, "Si": 0.0, "Hf": 0.05, "B": 0.0, "Ga": 0.0}, "lowest_empty_state_shares": {"O": 0.68, "Si": 0.3, "Hf": 0.0, "B": 0.01, "Ga": 0.0}, "threshold_shift_V": -2.034, "largest_force_left_eV_per_angstrom": 0.097, "dopants": {"B": {"effective_coordination_number": 2.96, "oxygen_bond_angstrom": 1.371, "share_of_its_oxygens_on_Si": 0.47, "share_of_its_oxygens_on_Hf": 0.35}, "Ga": {"effective_coordination_number": 3.9, "oxygen_bond_angstrom": 1.859, "share_of_its_oxygens_on_Si": 0.25, "share_of_its_oxygens_on_Hf": 0.5}}, "Si_O_Si_bridges": 43, "oxygens_on_one_Si": 10, "O_O_bonds": 0}, "structure_from_the_learned_potentials": {"cell_angstrom": [10.5, 10.5, 29.0], "elements": "O Si Si Si O O O Si O O O Si Si O Si O Si Si Si O Si O O Si O O O Si Si O O O O O Si O O Si O O Si O O O O Si O O Si O O O O Si O Si O O O Si Si O O Si O O O O O O O O O O O O O O O Hf O O O Hf O O O Hf O O Hf O Hf O O O O Hf O O O Hf O O Hf O O Hf Hf Hf O O O Hf O Hf O O O O O Hf Hf Hf Hf O O O Hf Hf O O Hf O O O Hf Hf Hf O Hf O O O O O B O B O O Ga B O O B O O B Ga O O O B", "tags": "00111100000110111001000110100110001110100111110011010100111110001101111012212111111212121221211121122221122121122121221212122111122212221121222111111111111111111111", "positions_angstrom": [[3.377, 3.662, 6.083], [4.443, 4.417, 7.067], [7.324, 6.767, 9.122], [5.724, 0.147, 12.233], [7.238, 6.276, 10.66], [2.067, 7.206, 11.351], [4.053, 10.207, 8.531], [3.452, 9.07, 7.529], [10.32, 10.194, 5.896], [0.429, 7.787, 7.18], [9.6, 4.135, 7.394], [3.284, 6.963, 14.678], [3.924, 9.716, 10.164], [0.727, 4.237, 5.439], [7.82, 5.226, 14.557], [7.028, 9.857, 11.566], [1.357, 8.623, 11.177], [1.226, 7.245, 8.528], [0.24, 4.218, 8.513], [1.064, 9.742, 16.206], [5.361, 7.169, 7.011], [0.87, 9.965, 8.351], [9.397, 2.346, 5.406], [8.332, 6.502, 11.888], [0.742, 1.379, 10.179], [4.699, 8.564, 6.624], [7.573, 1.594, 10.412], [9.644, 3.925, 5.807], [10.428, 0.563, 9.026], [2.344, 9.72, 10.562], [9.226, 10.252, 9.812], [4.219, 6.012, 6.944], [7.773, 5.666, 8.039], [6.551, 6.678, 6.019], [0.955, 2.857, 10.836], [6.229, 1.667, 12.596], [10.389, 3.739, 9.957], [0.819, 9.331, 6.851], [6.304, 4.696, 14.739], [2.749, 7.837, 8.366], [1.814, 3.294, 6.286], [8.606, 7.798, 9.036], [4.98, 9.99, 13.459], [3.644, 8.404, 15.341], [7.862, 3.651, 11.748], [3.682, 6.972, 11.518], [6.019, 4.172, 6.674], [0.948, 5.666, 8.624], [8.269, 0.269, 11.068], [4.7, 0.345, 10.968], [9.992, 1.498, 7.773], [0.533, 9.274, 12.348], [1.41, 1.772, 5.875], [3.981, 4.019, 10.225], [2.364, 9.515, 6.4], [7.235, 5.285, 6.529], [3.828, 7.018, 13.112], [2.527, 3.333, 10.713], [0.362, 8.025, 9.858], [9.306, 3.975, 12.456], [6.695, 2.622, 11.366], [4.112, 3.984, 8.591], [5.928, 7.349, 8.539], [10.37, 1.303, 6.192], [5.351, 3.304, 10.75], [0.168, 3.052, 12.259], [1.483, 3.366, 7.884], [9.299, 0.442, 12.323], [4.399, 8.223, 10.712], [9.589, 5.468, 11.842], [4.006, 5.548, 10.81], [8.346, 4.826, 5.413], [1.987, 1.262, 15.46], [3.421, 5.295, 21.777], [10.42, 0.044, 21.774], [8.738, 1.561, 19.912], [6.92, 7.822, 21.587], [7.038, 6.617, 17.965], [4.28, 3.496, 14.794], [3.479, 7.812, 19.382], [5.119, 6.658, 20.023], [1.605, 1.373, 19.897], [3.445, 1.222, 18.036], [10.421, 3.821, 23.163], [5.047, 9.093, 19.461], [8.669, 2.527, 23.534], [8.483, 5.603, 15.952], [1.671, 1.158, 22.056], [5.193, 1.324, 19.938], [5.17, 7.78, 23.542], [3.421, 3.819, 23.159], [1.843, 9.106, 19.635], [5.172, 1.156, 22.057], [1.691, 6.832, 14.983], [1.625, 6.55, 19.907], [8.365, 4.076, 19.116], [3.419, 2.568, 21.573], [8.698, 0.454, 18.021], [5.12, 3.819, 19.278], [1.674, 4.967, 23.593], [3.421, 0.041, 21.771], [8.671, 6.413, 22.074], [1.67, 2.527, 23.527], [7.696, 6.378, 13.352], [1.853, 5.224, 18.169], [8.671, 10.224, 23.59], [10.422, 5.297, 21.781], [6.723, 7.812, 19.436], [10.42, 9.076, 23.169], [1.571, 0.066, 18.272], [9.437, 8.276, 15.054], [5.171, 2.526, 23.529], [10.413, 2.572, 21.576], [8.779, 5.695, 17.891], [5.171, 4.966, 23.592], [0.11, 7.933, 19.506], [10.412, 7.824, 21.588], [8.668, 7.781, 23.549], [8.803, 6.931, 19.815], [6.919, 2.57, 21.574], [2.973, 3.653, 17.449], [8.67, 1.16, 22.059], [6.812, 2.863, 19.507], [5.173, 6.408, 22.07], [6.922, 3.819, 23.162], [0.009, 4.413, 17.962], [6.911, 1.61, 17.935], [7.401, 9.307, 14.538], [5.407, 0.13, 18.181], [3.421, 9.075, 23.166], [6.923, 5.295, 21.779], [1.672, 10.222, 23.587], [10.418, 2.884, 19.385], [5.17, 10.222, 23.588], [1.668, 7.78, 23.541], [8.673, 4.968, 23.594], [3.572, 2.218, 16.096], [3.467, 2.74, 19.433], [6.921, 9.074, 23.168], [1.793, 3.914, 19.727], [1.671, 6.41, 22.07], [6.922, 0.042, 21.774], [3.418, 7.82, 21.585], [0.126, 7.015, 17.597], [10.148, 9.648, 18.654], [0.315, 0.278, 14.13], [8.534, 9.279, 15.284], [8.88, 4.083, 14.0], [9.402, 8.028, 10.09], [0.029, 1.558, 17.88], [5.431, 8.974, 16.705], [5.824, 9.958, 15.078], [4.067, 8.788, 16.574], [4.225, 5.794, 15.265], [9.042, 7.912, 11.39], [10.357, 10.335, 12.95], [3.205, 6.622, 17.841], [7.305, 9.636, 18.662], [1.121, 0.234, 15.241], [0.481, 7.906, 15.891], [3.289, 9.247, 17.6], [5.095, 0.876, 16.092], [8.724, 10.29, 16.203], [4.944, 4.675, 14.918]]}, "structure_after_r2SCAN": {"cell_angstrom": [10.5, 10.5, 29.0], "elements": "O Si Si Si O O O Si O O O Si Si O Si O Si Si Si O Si O O Si O O O Si Si O O O O O Si O O Si O O Si O O O O Si O O Si O O O O Si O Si O O O Si Si O O Si O O O O O O O O O O O O O O O Hf O O O Hf O O O Hf O O Hf O Hf O O O O Hf O O O Hf O O Hf O O Hf Hf Hf O O O Hf O Hf O O O O O Hf Hf Hf Hf O O O Hf Hf O O Hf O O O Hf Hf Hf O Hf O O O O O B O B O O Ga B O O B O O B Ga O O O B", "tags": "00111100000110111001000110100110001110100111110011010100111110001101111012212111111212121221211121122221122121122121221212122111122212221121222111111111111111111111", "positions_angstrom": [[3.377, 3.662, 6.083], [4.443, 4.417, 7.067], [7.341, 6.785, 9.121], [5.801, 0.184, 12.199], [7.287, 6.304, 10.664], [2.137, 7.189, 11.292], [4.053, 10.207, 8.531], [3.452, 9.07, 7.529], [10.32, 10.194, 5.896], [0.429, 7.787, 7.18], [9.6, 4.135, 7.394], [3.518, 7.024, 14.636], [3.959, 9.727, 10.158], [0.727, 4.237, 5.439], [8.078, 5.338, 14.605], [7.095, 9.909, 11.514], [1.41, 8.604, 11.168], [1.226, 7.245, 8.528], [0.24, 4.218, 8.513], [1.375, 9.841, 16.075], [5.361, 7.169, 7.011], [0.87, 9.965, 8.351], [9.397, 2.346, 5.406], [8.404, 6.552, 11.879], [0.774, 1.381, 10.156], [4.699, 8.564, 6.624], [7.742, 1.651, 10.43], [9.644, 3.925, 5.807], [10.428, 0.563, 9.026], [2.38, 9.715, 10.549], [9.273, 10.218, 9.828], [4.219, 6.012, 6.944], [7.773, 5.666, 8.039], [6.551, 6.678, 6.019], [1.016, 2.855, 10.821], [6.302, 1.705, 12.542], [10.415, 3.712, 9.948], [0.819, 9.331, 6.851], [6.605, 4.778, 14.919], [2.749, 7.837, 8.366], [1.814, 3.294, 6.286], [8.615, 7.825, 9.012], [5.149, 10.013, 13.456], [3.9, 8.455, 15.274], [7.94, 3.709, 11.775], [3.758, 6.977, 11.471], [6.019, 4.172, 6.674], [0.948, 5.666, 8.624], [8.373, 0.298, 11.107], [4.736, 0.354, 10.962], [9.992, 1.498, 7.773], [0.605, 9.25, 12.342], [1.41, 1.772, 5.875], [4.049, 4.013, 10.224], [2.364, 9.515, 6.4], [7.235, 5.285, 6.529], [3.967, 7.065, 13.039], [2.594, 3.318, 10.698], [0.386, 8.024, 9.852], [9.41, 4.036, 12.438], [6.805, 2.668, 11.344], [4.112, 3.984, 8.591], [5.928, 7.349, 8.539], [10.37, 1.303, 6.192], [5.457, 3.325, 10.691], [0.258, 3.096, 12.24], [1.483, 3.366, 7.884], [9.428, 0.458, 12.332], [4.453, 8.231, 10.65], [9.661, 5.518, 11.773], [4.076, 5.546, 10.775], [8.346, 4.826, 5.413], [2.36, 1.325, 15.309], [3.851, 5.404, 21.667], [10.85, 0.153, 21.664], [9.162, 1.657, 19.794], [7.35, 7.931, 21.477], [7.444, 6.721, 17.876], [4.587, 3.58, 14.688], [3.884, 7.917, 19.28], [5.53, 6.78, 19.907], [2.022, 1.49, 19.778], [3.855, 1.318, 17.927], [10.851, 3.93, 23.052], [5.443, 9.206, 19.313], [9.099, 2.636, 23.424], [8.9, 5.778, 15.883], [2.1, 1.266, 21.946], [5.622, 1.428, 19.817], [5.599, 7.888, 23.432], [3.851, 3.928, 23.049], [2.24, 9.222, 19.578], [5.602, 1.265, 21.946], [1.932, 6.878, 14.93], [2.037, 6.658, 19.785], [8.8, 4.172, 19.024], [3.849, 2.677, 21.463], [9.108, 0.558, 17.912], [5.551, 3.916, 19.172], [2.104, 5.076, 23.483], [3.85, 0.15, 21.661], [9.1, 6.522, 21.964], [2.1, 2.636, 23.417], [7.832, 6.439, 13.361], [2.271, 5.322, 18.066], [9.101, 10.333, 23.48], [10.851, 5.406, 21.671], [7.129, 7.923, 19.338], [10.849, 9.185, 23.059], [1.969, 0.159, 18.193], [9.751, 8.395, 14.88], [5.6, 2.635, 23.418], [10.843, 2.681, 21.465], [9.19, 5.818, 17.841], [5.601, 5.075, 23.482], [0.528, 8.053, 19.419], [10.841, 7.932, 21.478], [9.098, 7.89, 23.439], [9.221, 7.029, 19.713], [7.349, 2.679, 21.464], [3.378, 3.738, 17.337], [9.1, 1.269, 21.949], [7.241, 2.96, 19.404], [5.602, 6.517, 21.96], [7.352, 3.928, 23.052], [0.432, 4.528, 17.858], [7.341, 1.724, 17.819], [7.711, 9.446, 14.384], [5.836, 0.258, 18.075], [3.85, 9.184, 23.056], [7.352, 5.404, 21.669], [2.102, 10.331, 23.477], [10.843, 2.987, 19.277], [5.599, 10.331, 23.478], [2.098, 7.889, 23.431], [9.102, 5.077, 23.484], [3.924, 2.28, 16.002], [3.896, 2.849, 19.331], [7.35, 9.183, 23.058], [2.227, 4.028, 19.626], [2.1, 6.518, 21.96], [7.351, 0.151, 21.664], [3.848, 7.929, 21.475], [0.475, 7.155, 17.504], [10.554, 9.758, 18.553], [0.617, 0.411, 14.01], [8.839, 9.383, 15.15], [9.058, 4.16, 13.985], [9.412, 8.09, 10.064], [0.44, 1.671, 17.76], [5.727, 9.076, 16.581], [6.145, 10.047, 14.997], [4.36, 8.87, 16.484], [4.502, 5.878, 15.178], [9.066, 7.97, 11.362], [10.527, 10.373, 12.935], [3.608, 6.732, 17.726], [7.71, 9.744, 18.551], [1.448, 0.328, 15.119], [0.751, 8.018, 15.806], [3.589, 9.336, 17.505], [5.497, 1.005, 15.987], [9.033, 10.346, 16.104], [5.232, 4.757, 14.912]]}, "run_times": ["melt and quench of 2 cells with the learned potential PET-MAD, 64 runs (164 atoms): 2,203 to 5,410 s each on 4 vCPUs (AMD EPYC, Intel Xeon).", "r²SCAN relaxation, 128 runs (164 atoms): 99 to 746 s each on 16 vCPUs (AMD EPYC, Intel Xeon).", "HSE06 single point, 4 runs (164 atoms): 382 to 985 s each on 16 vCPUs (AMD EPYC, Intel Xeon)."]}